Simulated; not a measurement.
{"formula": "Ag3NbSe4", "space_group": "P-43m", "property": "lattice thermal conductivity", "of": {"temperature_K": 300}, "method": {"name": "the phonons' Boltzmann equation with three-phonon, four-phonon and isotope scattering, and wave-like tunnelling between branches, on forces from r²SCAN+rVV10", "program": "The DFT code, phono3py 4.13 and FourPhonon 1.3, with our own scripts for the force constants", "known_error": "In our test of r²SCAN near 300 K on 44 crystals that are bonded in three dimensions, it lay typically 13% above single crystals' measured values and 50% above polycrystals', and one in ten was off by a factor of 2."}, "notes": ["The crystal is taken as perfectly ordered, and any mixing of its elements on one kind of site, as in a solid solution, would usually lower the conductivity, and greatly if their masses differ widely.", "The conductivity is a mean over directions, for the perfect lattice as it is at 0 K, whether or not that survives to this temperature.", "The force constants were fitted to the forces in 78 randomly displaced supercells, with Born charges found by perturbation theory with r²SCAN.", "The strongest bonds set the cubic forces' share, which says little of a loosely held atom.", "The carriers' medians are weighted by the heat that each mode carries, and that of the free path needn't be the product of the other two. These medians follow whichever modes still carry the heat, so more scattering can raise them.", "Branches are counted from the lowest at each wavevector.", "The phonons' mesh has 1,331 wavevectors, and a listed mode's share of the heat is that of all its equivalent wavevectors together. The modes nearest Γ also stand for the longer waves that the mesh misses, so their shares, and those of the lowest frequencies, depend on the mesh. The four-phonon rates are sampled at random, so the lifetime and share of a mode that is scattered mostly that way can be far off.", "Tunnelling between branches is in the conductivity, and is left out of the shares of the heat and of the medians.", "Wavevectors q are in the reciprocal axes of the conventional cell.", "The remaining notes are on the crystal's structure and ground state.", "r²SCAN+rVV10 puts Cu's and Ag's filled d levels too high, so such a compound's gap is typically 0.6 to 1.1 eV too narrow, and can close."], "structure": {"cell": {"a": 6.126}, "sites": [["Ag", "3c", 0, 0.5, 0.5], ["Nb", "1b", 0.5, 0.5, 0.5], ["Se", "4e", 0.2658, 0.2658, 0.2658]], "relaxed_in": "r²SCAN+rVV10", "starting_structure": "a calculated one, made by putting other elements into a structure from the Materials Project or the Crystallography Open Database and relaxing it with the learned potential PET-OMat"}, "values": {"conductivity_W_per_m_K": 1.8, "isotopically_pure_conductivity_W_per_m_K": 1.8, "conductivity_in_100_nm_grains_W_per_m_K": 1.1, "frequency_below_which_heat_is_carried_in_100_nm_grains_cm-1": {"50%": 26, "90%": 53}, "percent_of_heat_by_the_lowest_three_branches_in_100_nm_grains": 67, "lattice_thermal_diffusivity_mm2_per_s": 1.3, "isochoric_heat_capacity_MJ_per_m3_K": 1.37, "heat_carriers": {"median_free_path_nm": 44, "median_speed_km_per_s": 1.2, "median_lifetime_ps": 28, "percent_of_heat_capacity_that_carries_half_the_heat": 0.87}, "frequency_below_which_heat_is_carried_cm-1": {"50%": 19, "90%": 48}, "percent_of_heat_by_frequency_cm-1": {"0 to 10": 19, "10 to 20": 33, "20 to 30": 22, "30 to 40": 8, "40 to 50": 9, "50 to 60": 5, "over 60": 4}, "percent_of_heat_by_branch": {"1": 29, "2": 30, "3": 20, "4": 6, "5": 5, "6": 6, "7 to 24": 4}, "modes_that_carry_the_most_heat": [{"branch": 1, "at": "q = (1/11, 0, 0)", "equivalent_wavevectors": 6, "frequency_cm-1": 5, "speed_km_per_s": 1.0, "lifetime_ps": 740, "percent_of_heat": 6.9}, {"branch": 2, "at": "q = (1/11, 0, 0)", "equivalent_wavevectors": 6, "frequency_cm-1": 5, "speed_km_per_s": 1.0, "lifetime_ps": 740, "percent_of_heat": 6.9}, {"branch": 3, "at": "q = (1/11, 1/11, 0)", "equivalent_wavevectors": 12, "frequency_cm-1": 18, "speed_km_per_s": 2.5, "lifetime_ps": 58, "percent_of_heat": 5.2}, {"branch": 1, "at": "q = (1/11, 1/11, 0)", "equivalent_wavevectors": 12, "frequency_cm-1": 8, "speed_km_per_s": 1.1, "lifetime_ps": 270, "percent_of_heat": 4.7}, {"branch": 3, "at": "q = (1/11, 0, 0)", "equivalent_wavevectors": 6, "frequency_cm-1": 15, "speed_km_per_s": 3.0, "lifetime_ps": 55, "percent_of_heat": 4.3}, {"branch": 2, "at": "q = (2/11, 1/11, 0)", "equivalent_wavevectors": 24, "frequency_cm-1": 17, "speed_km_per_s": 2.1, "lifetime_ps": 37, "percent_of_heat": 3.7}, {"branch": 3, "at": "q = (1/11, 1/11, 1/11)", "equivalent_wavevectors": 8, "frequency_cm-1": 21, "speed_km_per_s": 2.3, "lifetime_ps": 52, "percent_of_heat": 2.4}, {"branch": 1, "at": "q = (2/11, 1/11, 0)", "equivalent_wavevectors": 24, "frequency_cm-1": 12, "speed_km_per_s": 0.95, "lifetime_ps": 110, "percent_of_heat": 2.4}], "heat_capacity_weighted_anharmonic_linewidth_percent_of_frequency": 2.8, "that_linewidth_without_four_phonon_scattering_percent": 1.7, "cubic_forces_at_classical_thermal_displacements_percent_of_harmonic": 20, "four_phonon_percent_of_heat_carrying_phonons_scattering": 35, "tunnelling_percent_of_conductivity": 4}, "ground_state": {"method": "r²SCAN+rVV10", "program": "dft", "energy_above_hull_meV_per_atom": 23, "magnetic_order": "none"}, "notes_on_the_results": {"notes": ["The conductivity would be 72% higher without four-phonon scattering, and 1% lower in the relaxation-time approximation. The rise without four-phonon scattering is more than those collisions' share suggests, partly since it rests on modes with little other scattering, which are sampled coarsely.", "Our own correction for the longest sound waves, which phono3py's mesh samples poorly, gives 13% of the conductivity.", "The grains' walls are taken to scatter every phonon. The conductivity in grains includes 0.06 W/(m K) of tunnelling, which was calculated again with the walls' scattering added to the modes' widths.", "Tunnelling isn't calculated again for the mean values without four-phonon scattering and with one isotope of each element, but is held at 0.06 W/(m K).", "By the fitted force constants, the lowest optical mode at Γ is 35 cm⁻¹, with 73% of its kinetic energy on Ag and 27% on Se; and the lowest mode of the waves that double the cell, at M, is 14 cm⁻¹, with 66% of its kinetic energy on Ag and 34% on Se. Under 40 cm⁻¹ the fit can be off by tens of cm⁻¹, and can hide a weak instability. A mode can be low because its atoms are heavy, so these shares needn't show which atom is held most loosely.", "A separate calculation of its harmonic spectrum, by frozen waves, found no imaginary mode at its own wavevectors."]}, "run_times": {"this_property": ["Drawing of randomly displaced supercells: 1 s on 4 vCPUs (Intel Xeon).", "r²SCAN+rVV10 single point, 66 runs: from 7 s (32 atoms, 2×2×2 k-mesh) to 43 s (40 atoms, 2×2×2 k-mesh) on 16 vCPUs, summing to 16 min.", "r²SCAN+rVV10 single point, 16 runs: from 15 s (24 atoms, 2×2×2 k-mesh) to 29 s (32 atoms, 6 k-points) on 4 vCPUs (AMD EPYC), summing to 5.8 min.", "r²SCAN DFPT permittivity and Born charges with their ground state (8 atoms, 5×5×5 k-mesh, further k-points of its own for the field's response): 16 s on 16 vCPUs (AMD EPYC).", "phono3py and FourPhonon, phonon Boltzmann transport with three-phonon scattering and randomly sampled four-phonon processes, after a fit of force constants to given forces (8 atoms, 1,331 three-phonon q-points): 64 s on 16 vCPUs (Intel Xeon).", "Together these used 5.0 vCPU-hours."]}}